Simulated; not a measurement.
{"formula": "RbNaLiP", "space_group": "R3m", "property": "refractive index and optical absorption", "method": {"name": "r²SCAN+rVV10 by independent particles, moved to HSE06's gap, without excitons, local fields, phonons or spin–orbit coupling", "program": "dft", "known_error": "In our tests on 54 crystals with direct gaps over 1.2 eV, it missed the refractive index measured below the gap by 3% on average, while Abbe numbers were about a quarter too high, and absorption near the edge was often only half the measured."}, "caution": "Some of these results are doubtful; see the notes after them.", "values": {"refractive_index_at_long_wavelengths": 2.5, "electronic_permittivity": 6.25, "refractive_index_at_589_nm": 2.79, "refractive_index_at_589_nm_by_polarisation": {"across c": 2.57, "along c": 3.22}, "birefringence_at_long_wavelengths": 0.077, "birefringence_at_589_nm": 0.65, "abbe_number": null, "onset_of_direct_absorption_at_1_per_μm_eV": 0.71, "onset_above_band_gap_eV": 0.07, "onset_of_direct_absorption_at_10_per_μm_eV": 2.13, "direct_absorption_at_589_nm_per_μm": 9.7, "efficiency_of_an_ideal_solar_cell_0.5_μm_thick_by_direct_absorption_percent": 19.4}, "structure": {"cell": {"a": 4.614, "c": 18.267}, "sites": [["Rb", "3a", 0, 0, 0], ["Na", "3a", 0, 0, 0.1815], ["Li", "3a", 0, 0, 0.4629], ["P", "3a", 0, 0, 0.7972]], "relaxed_in": "r²SCAN+rVV10", "starting_structure": "a calculated one from the Alexandria database"}, "ground_state": {"method": "r²SCAN+rVV10", "program": "dft", "energy_above_hull_meV_per_atom": 58, "magnetic_order": "none"}, "notes_on_the_results": {"notes": ["Every transition is moved up by 0.31 eV, which makes the least direct gap 0.68 eV, as in HSE06. The band gap in HSE06 is 0.64 eV, and without phonons nothing is absorbed between the two.", "The transition across r²SCAN+rVV10's least direct gap, at Γ, is allowed: its Kane energy 2|p|²/m is 1.34 eV, as a mean over polarisations (2.0 across c and 0.00 along c). That is summed over the 2 transitions within about 0.03 eV of the lowest.", "Some polarisation reaches 1 per μm at 0.69 eV, and at 1.30 eV all of them do, a spread of 0.60 eV. By axis, it is first reached at 0.69 eV across c and 1.30 eV along c.", "Up to 8 eV, the mean ε₂, smoothed by 0.1 eV, has peaks of 12 at 2.8 eV, 5.8 at 4.1 eV, 7.4 at 5.1 eV and 4.9 at 6.1 eV.", "Light of 589 nm lies above the direct gap, so the index there is the real part of a complex one, which we haven't tested and which can change fast with the wavelength. The mean index rises by 0.6649 from 656 to 486 nm, for an Abbe number of 2.7, which doesn't count, since the crystal absorbs at or near those wavelengths.", "Sunlight (AM1.5G) offers 61.1 mA/cm² above the band gap of 0.64 eV, of which a film 500 nm thick on a mirror, with no reflection at its front, absorbs 57.7. With only the radiative loss of a perfect absorber with that gap, a film's efficiency would be 19.4%.", "The onsets share the error of HSE06's gap. In our tests on 27 semiconductors to which it gave under 1 eV, HSE06 missed the measured gap by 0.2 eV on average.", "The remaining notes are on the crystal's structure and ground state.", "In r²SCAN+rVV10, a gap as narrow as this crystal's is often half the real one, or less."]}, "run_times": {"this_property": ["HSE06 single point with band energies (4 atoms, 196 k-points, bands at 2 k-points): 16 s on 16 vCPUs (Intel Xeon).", "r²SCAN+rVV10 single point with independent-particle optics (4 atoms, 320 k-points, 34 bands, k·p interpolation between the k-points): 19 s on 4 vCPUs (AMD EPYC).", "r²SCAN+rVV10 single point with independent-particle optics (4 atoms, 320 k-points, 1 k-point for the optics, 6 empty bands): 19 s on 4 vCPUs (Intel Xeon).", "Together these used 6.8 vCPU-minutes."]}}